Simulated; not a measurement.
{"material": "amorphous Ti₇₁Al₂₀Nb₉ oxide", "nominal_atomic_percent": {"Al": 6.79, "Nb": 3.06, "O": 66.04, "Ti": 24.11}, "how_its_cells_were_made": "The learned potential PET-MAD-S 1.6 cooled 6 melts of about 101 atoms (starting temperature 2800 to 3300 K) at 62 to 72 K/ps, with its pressure corrected to DFT's, to 45% of their starting temperature, and then to 300 K in a few ps. VASP, in r²SCAN+rVV10 without spin, then relaxed each glass's atoms and volume at 0 K. Springs kept the hot anions from pairing. So fast a quench leaves more disorder than a real glass has, and the composition may really crystallise or unmix.", "cell": "Number 1 of 6. One cell's values scatter about the glass's.", "atoms_in_the_cell": {"Al": 7, "Nb": 3, "O": 66, "Ti": 24}, "structure": {"method": "A learned potential's quench, last relaxed in r²SCAN+rVV10 by our DFT code.", "cubic_cell_side_angstrom": 10.339, "positions_angstrom": {"Al": [[8.13, 3.43, 1.48], [0.5, 3.16, 6.87], [3.29, 3.73, 5.36], [2.23, 8.04, 10.19], [7.97, 0.01, 9.49], [9.62, 8.89, 0.69], [6.13, 4.89, 7.26]], "Nb": [[2.66, 8.32, 4.1], [6.71, 1.42, 7.3], [5.72, 2.6, 3.04]], "O": [[2.86, 7.07, 5.69], [3.06, 0.77, 1.01], [1.54, 8.65, 8.59], [6.79, 10.01, 8.21], [4.42, 8.92, 4.31], [0.61, 2.76, 5.06], [1.94, 4.34, 6.68], [1.3, 1.88, 3.01], [9.98, 9.33, 6.76], [0.08, 3.76, 8.54], [5.33, 0.73, 5.91], [5.23, 0.79, 3.09], [4.44, 5.45, 1.52], [9.47, 7.97, 2.18], [0.87, 1.53, 10.2], [7.29, 5.01, 5.73], [6.94, 6.0, 0.63], [4.45, 4.35, 6.59], [5.63, 0.3, 0.13], [3.12, 6.61, 8.26], [8.14, 1.64, 8.83], [4.8, 2.78, 0.84], [9.61, 7.32, 9.86], [7.93, 0.73, 6.09], [6.6, 4.18, 2.21], [5.92, 6.63, 6.82], [2.35, 9.76, 6.04], [1.93, 9.95, 3.41], [5.84, 8.03, 2.06], [7.64, 10.02, 3.66], [5.46, 6.47, 4.15], [6.02, 7.66, 9.28], [7.84, 5.33, 8.5], [9.06, 3.31, 6.62], [2.93, 1.93, 5.73], [5.12, 4.85, 8.91], [9.95, 0.35, 4.49], [2.83, 7.26, 2.65], [0.72, 1.43, 7.27], [7.49, 1.79, 1.87], [3.86, 8.54, 0.13], [0.48, 6.67, 7.09], [6.73, 8.73, 5.68], [2.63, 3.65, 9.3], [6.8, 3.27, 7.57], [8.11, 7.79, 7.85], [9.19, 3.22, 3.09], [4.37, 9.04, 7.41], [9.69, 9.81, 9.31], [9.49, 3.73, 0.39], [7.78, 6.1, 3.35], [1.97, 6.35, 0.26], [1.78, 3.82, 1.53], [4.87, 1.59, 8.18], [7.06, 2.61, 4.43], [7.17, 3.52, 10.23], [4.4, 3.38, 3.99], [1.16, 9.1, 0.79], [0.84, 7.43, 4.41], [7.76, 9.02, 0.3], [8.73, 7.66, 4.94], [9.98, 5.08, 4.8], [2.22, 4.7, 4.21], [2.82, 0.59, 8.66], [0.5, 5.57, 2.5], [9.73, 0.24, 1.66]], "Ti": [[6.04, 6.26, 2.44], [8.46, 3.81, 5.01], [8.72, 0.98, 2.95], [9.59, 6.77, 3.36], [2.82, 8.09, 7.23], [2.47, 5.61, 1.74], [5.6, 4.41, 0.29], [1.33, 1.06, 4.77], [1.14, 5.97, 5.55], [0.96, 0.38, 8.66], [5.59, 8.77, 0.44], [9.93, 8.0, 8.03], [5.83, 10.02, 4.42], [3.65, 0.64, 6.92], [1.48, 0.43, 1.68], [6.99, 6.78, 5.08], [6.14, 8.3, 7.53], [0.95, 3.36, 10.19], [3.34, 4.8, 8.1], [8.76, 9.5, 5.42], [0.75, 3.81, 3.32], [4.28, 1.35, 10.06], [7.81, 6.86, 9.6], [8.49, 3.59, 8.82]]}}, "density": {"method": "The volume that VASP's r²SCAN+rVV10 gave after the learned potential's quench.", "known_error": "It was 4% from the measured density (root mean square) in 45 oxide glasses and dense films.", "g_per_cm3": 4.02}, "thermal_conductivity": {"method": "Calculated by the harmonic theory of Allen and Feldman, in r²SCAN+rVV10 without spin, by our plane-wave PAW DFT code. That relaxed the cell's atoms again at its volume, to 0.003 eV/Å, and found its force constants by perturbation theory, at 500 eV and Γ. They were interpolated to 4×4×4 wavevectors, with the long-ranged forces of the Born charges. A mode's diffusivity sums its couplings to the others by the heat flux, and we gave that sum's delta function a Gaussian's standard deviation of 1.3 meV, which is four spacings of the lower half of the modes. The modes have Bose–Einstein statistics, and the structure is frozen at every temperature. Anharmonicity, the long free paths of sound waves, any electrons' heat and a film's interfaces are left out.", "known_error": "It usually reads low, and it failed its check on films. For about 55 bulk oxide glasses at room temperature, it gave a median 0.8 of the measured value, and 0.65 to 1.1 for eight in ten. About a quarter of those were measured as diffusivities, which we multiplied by our own heat capacities. For 19 oxide and nitride films the median was 0.8 too, but that range was 0.5 to 1.6, and it predicted the changes between one laboratory's films no better than assuming none. In–Zn and In–Ga–Zn oxides read 0.45 to 0.75, and no oxide of Hf or Zr could be checked. Other temperatures are nearly unchecked, and the cold values can be much lower still, as Si₃N₄'s was at 100 K.", "at_300_k_w_per_m_k": 1.22, "along_x_y_and_z_at_300_k_w_per_m_k": [1.24, 1.2, 1.23], "by_temperature_w_per_m_k": {"100 K": 0.521, "150 K": 0.786, "200 K": 0.981, "250 K": 1.12, "300 K": 1.22, "400 K": 1.35, "500 K": 1.42, "600 K": 1.47}}, "dielectric_response": {"method": "Perturbation theory in r²SCAN+rVV10 by our DFT code, on a shifted 2×2×2 mesh, with the ions' part from the harmonic modes at Γ. One soft mode can dominate that part in a cell.", "known_error": "These weren't themselves checked against measurements. In 356 oxide cells both constants were a median 2% above those of a method in VASP, whose static constant erred by about 25% against measured oxides. That one was 1.6 to 1.8 times too high for five of nine films with much La or Zr, and only 0.4 to 0.6 of the four highest measured constants, those of Nb₂O₅, SrTa₂O₆, LaLuO₃ and a bismuth borate.", "electronic_dielectric_constant": 5.16, "static_dielectric_constant": 27.2, "mean_born_charges_e": {"Al": 3.38, "Nb": 6.37, "O": -2.54, "Ti": 5.19}}, "run_times": ["r²SCAN+rVV10 relaxation, perturbation theory with a field and Allen–Feldman sums in our DFT code (100 atoms): 462 s on 16 vCPUs (AMD EPYC)."]}